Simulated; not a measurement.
{"formula": "SrMg5Ge3", "space_group": "Cmcm", "property": "orbital make-up of the electronic states", "method": {"name": "r²SCAN, with Löwdin's projections of the states", "program": "our DFT code", "known_error": "In our tests on 61 crystals, our DFT code and VASP agreed within 0.05 eV on a centre and 1 point on a share nine times in ten, but another choice of orbitals often changes a share by 10 to 60% of itself, and typically moves a centre by 0.1 eV, or by 0.3 for an early metal's d and 0.7 for a metal's p."}, "notes": ["Our DFT code projects the states on free atoms' orbitals, made orthogonal by Löwdin's method, and our own script averages over energy, so counts and shares are approximate.", "A shell's centre is the mean energy of the middle 80% of its filled states, over all its element's atoms, and its marks are the means around their 10% and 90% points. Its count includes its share of the bonds, so a formally empty shell has one too.", "Energies are from the Fermi level, and states are counted down to −17 eV. A shell may have gaps between its marks, so its centre is a mean and needn't be a level. Weight in a distant band can pull a mark far out, and the centre too.", "Densities of states are of both spins, and are converged to about 5%, except beside narrow peaks and in dips. Those at the Fermi level are averaged over about 0.1 eV, so beside a steep edge they take in its tail.", "The rest of the states lies in shells that aren't named, such as most elements' outer s, or in no orbital, as between the atoms. Most metals' empty p shells aren't projected on, so their neighbours' counts and shares take in part of that weight.", "The empty d shell of Sr is projected on for the shares, and not for the counts.", "The d shell of Sr is wide enough to take in part of the neighbours' states, so its weight at the Fermi level can be too high."], "caution": "The crystal's structure or ground state is in some doubt; see the notes after the results.", "values": {"filled_shells": {"Ge 4s": {"electrons_per_atom": 1.7, "centre_eV": -8.47, "lower_mark_eV": -9.5, "upper_mark_eV": -4.8}, "Ge 4p": {"electrons_per_atom": 4.5, "centre_eV": -2.27, "lower_mark_eV": -4.4, "upper_mark_eV": -0.7}}, "states_at_the_fermi_level_per_eV_per_atom": 0.031, "mean_states_per_eV_per_atom_in_ranges_from_the_fermi_level": {"−1.5 to 0 eV": 0.38, "−0.3 to 0 eV": 0.088, "0 to 0.3 eV": 0.027, "0 to 1.5 eV": 0.23}, "shares_at_the_fermi_level_percent": {"Ge 4p": 67, "Sr 4d": 7, "Ge 4s": 1, "the rest": 25}, "states_at_the_fermi_level_per_eV_per_atom_of_its_element": {"Sr 4d": 0.018, "Ge 4s": 0.001, "Ge 4p": 0.063}}, "structure": {"cell": {"a": 4.421, "b": 14.655, "c": 12.8}, "sites": [["Sr", "4c", 0, 0.1428, 0.25], ["Mg", "4a", 0, 0, 0], ["Mg", "8f", 0, 0.1944, 0.5648], ["Mg", "8f", 0, 0.449, 0.1389], ["Ge", "4c", 0, 0.9065, 0.25], ["Ge", "8f", 0, 0.3761, 0.5555]], "relaxed_in": "r²SCAN", "starting_structure": "a calculated one from the Alexandria database"}, "ground_state": {"method": "r²SCAN", "program": "our DFT code", "energy_above_hull_meV_per_atom": 65, "magnetic_order": "none"}, "notes_on_the_results": {"notes": ["Within 1.5 eV of the Fermi level the density of states, per eV and atom and averaged over about 0.1 eV, is highest (0.57) at the lower end of that range. Within 1.5 eV of the Fermi level it is lowest (0.024) at +0.10 eV.", "The remaining notes are on the crystal's structure and ground state.", "The ground state's bands, in r²SCAN, touch or overlap only slightly, and that functional can close a real gap."]}, "run_times": {"this_property": ["Our DFT code, r²SCAN single point with density of states, 2 runs (18 atoms, 243 k-points, 1,536-point k-mesh for the density of states): 2.1 to 2.8 min each on 16 vCPUs (Intel Xeon).", "Of these, the runs added for the analysis of the shells (methods run: r²SCAN) used 45 vCPU-minutes.", "Of these, the runs added for the analysis of the Fermi level (methods run: r²SCAN) used 33 vCPU-minutes.", "A calculation may also rest on runs that weren't added for it."]}}